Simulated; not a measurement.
{"material": "amorphous SiO₂/largely crystalline HfO₂ with an oxide layer of 75% Pr and 25% Sr", "family": "dipole layers between amorphous silica and largely crystalline hafnia", "design": {"dopant": "Sr", "codopant": "Pr", "share": 75}, "added_cations_1e14_per_cm2": {"Pr": 5.44, "Sr": 1.81}, "method": "Learned potentials made this structure. NEP89 quenched the two films, and PET-MAD relaxed them, and then, with every mass set to 25 u, melted the middle of the stack at 5000 K, held it at 3200 K for 4.5 ps, cooled it to 1400 K in 9 ps and then to 100 K, and relaxed it. r²SCAN in our DFT code at 500 eV (PAW, Γ point, dipole correction) then relaxed it for up to 12 steps, towards 0.12 eV/Å. Atoms tagged 0 stayed where the potentials put them, and those tagged 2 moved as one body. The undoped stacks' and crystalline oxides' values were calculated beforehand in our DFT code, with the same PAW files. A threshold shift is the vacuum step of a blank, which is the same stack with a layer of HfO₂, less this stack's. The learned potential is poor for open 4f shells, so it melted La in place of Pr, and only the DFT relaxation tells the two apart. There Pr is trivalent, with its 4f electrons held in the core, so their levels are left out of the gap.", "check_against_measurements": "This method missed its check: for six elements, differences between mean shifts were 0.32 V off, where 0.25 was allowed and predicting no change gives 0.44. That supports a large change's direction, and not its size. The other quantities are unchecked. No measured shift was compared for Pr. Measured with Sr alone, in other stacks: the most negative of five caps of unknown dose (Kirsch et al., Applied Physics Letters, 2008), whose shifts were 0.25 to 0.6 V in size (Sivasubramani et al., VLSI Symposium 2007).", "limits": "There is no silicon channel, gate metal or fixed charge, and the layer was put at the interface by hand. The potentials have no explicit long-range electrostatics. PET-MAD's energies favour large dipoles more than r²SCAN's do, so it probably exaggerates differences between layers. The slab's free faces can set its gap. The melt's height is fixed by an assumed volume for each oxide, which the added thickness mostly repeats.", "note": "This is one small glass. Its step scatters from glass to glass by 0.6 to 1.2 V, depending on the layer, so only the mean of many is a prediction. A state's shares are as our DFT code divides it among the atoms, and another division would give other shares.", "caution": "Some of these results are doubtful; see the notes after them.", "zero_of_the_shifts": "The blank only adds HfO₂ to HfO₂, which should shift nothing, yet its vacuum step lies 0.26 ± 0.05 V from that of the stack with no layer, for an unknown cause. So the zero of these shifts is unsure by about that much, and those from the blank were mostly more negative than the measured ones.", "threshold_shift_of_all_cells_V": {"mean": -0.801, "standard_error": 0.067, "cells": 128, "mean_from_the_stack_with_no_layer": -0.536}, "r2SCAN": {"vacuum_step_hafnia_less_silica_eV": -0.959, "slab_gap_eV": 4.211, "highest_filled_state_shares": {"O": 0.93, "Si": 0.0, "Hf": 0.02, "Pr": 0.03, "Sr": 0.01}, "lowest_empty_state_shares": {"O": 0.4, "Si": 0.0, "Hf": 0.58, "Pr": 0.02, "Sr": 0.0}, "threshold_shift_V": -0.66, "largest_force_left_eV_per_angstrom": 0.058, "dopants": {"Pr": {"effective_coordination_number": 5.95, "oxygen_bond_angstrom": 2.445, "share_of_its_oxygens_on_Si": 0.57, "share_of_its_oxygens_on_Hf": 0.57}, "Sr": {"effective_coordination_number": 5.83, "oxygen_bond_angstrom": 2.559, "share_of_its_oxygens_on_Si": 0.42, "share_of_its_oxygens_on_Hf": 0.58}}, "Si_O_Si_bridges": 39, "oxygens_on_one_Si": 18, "O_O_bonds": 0}, "structure_from_the_learned_potentials": {"cell_angstrom": [10.5, 10.5, 30.0], "elements": "O O O O O O Si Si O Si Si O Si Si O O O Si O O O O O Si O Si O O O O O O Si O O Si Si Si O Si O O O O Si O O O Si O O Si Si Si O Si O O O Si O Si O O O Si O O O Si O O O Hf O Hf O O Hf O O O O O Hf Hf O O O O O O Hf O Hf O O O O Hf O O O O O O Hf Hf Hf Hf O O Hf O O O Hf Hf O O O Hf O O O Hf Hf Hf O Hf O O O Hf Hf O O Hf O O O O O Hf Pr Pr O O Pr O O Sr O O O Pr Pr Sr O O O Pr O", "tags": "0100101101011100000011111000011001011101100101010000111000100011111111112112211222121222121121121111222111121211222221222121222221211211121121111111111111111111111", "positions_angstrom": [[6.141, 8.973, 7.669], [1.723, 3.513, 10.601], [9.391, 1.949, 9.429], [10.166, 5.298, 6.623], [0.898, 7.743, 10.23], [6.963, 2.756, 8.782], [8.351, 3.192, 9.488], [5.829, 6.469, 17.518], [1.742, 6.793, 5.851], [3.709, 7.674, 11.808], [8.683, 5.002, 7.229], [8.88, 0.338, 11.533], [7.579, 3.038, 12.52], [6.758, 9.556, 19.631], [5.403, 3.307, 6.824], [3.148, 7.397, 8.028], [1.824, 9.548, 8.352], [3.17, 6.574, 6.623], [3.683, 3.306, 8.802], [4.172, 9.455, 9.418], [9.529, 10.406, 14.211], [7.819, 0.745, 16.08], [10.399, 6.013, 12.114], [4.777, 1.762, 12.346], [7.092, 6.278, 10.686], [0.199, 6.823, 6.373], [8.494, 9.266, 6.945], [4.538, 7.1, 5.895], [6.724, 8.22, 5.374], [3.012, 9.198, 11.618], [2.789, 1.096, 10.167], [7.877, 6.436, 7.008], [0.592, 8.653, 8.939], [4.19, 2.888, 11.348], [10.077, 9.801, 9.422], [9.036, 0.403, 9.911], [0.883, 7.234, 11.763], [8.846, 10.069, 15.709], [7.638, 0.006, 9.183], [6.8, 5.856, 12.3], [10.268, 4.017, 17.451], [3.407, 5.007, 6.875], [8.854, 4.558, 8.803], [8.832, 2.302, 13.252], [5.357, 8.448, 6.312], [6.303, 2.128, 12.707], [4.016, 9.436, 6.654], [4.95, 0.375, 11.503], [8.147, 7.855, 6.163], [7.968, 3.675, 6.544], [6.979, 1.038, 6.836], [7.304, 10.127, 7.657], [3.697, 10.346, 10.642], [5.515, 5.962, 10.249], [7.227, 6.99, 13.331], [4.506, 4.257, 7.79], [0.11, 7.644, 7.775], [5.345, 5.358, 8.704], [4.54, 7.729, 13.156], [3.329, 9.028, 8.103], [9.567, 7.525, 5.395], [6.842, 2.643, 7.172], [8.09, 3.421, 11.046], [8.12, 8.641, 15.428], [2.424, 6.689, 12.083], [9.608, 0.863, 12.906], [4.485, 7.202, 10.458], [0.973, 6.474, 15.569], [5.32, 5.254, 11.775], [3.04, 2.743, 10.191], [0.556, 8.371, 12.876], [3.768, 1.481, 13.567], [10.382, 3.732, 24.624], [1.549, 1.19, 20.471], [3.3, 7.886, 19.995], [10.38, 10.422, 23.099], [5.131, 9.304, 22.812], [6.646, 5.532, 20.906], [4.827, 6.711, 20.522], [5.13, 6.582, 22.612], [5.131, 4.053, 22.802], [6.878, 3.733, 24.622], [1.504, 0.008, 18.847], [8.63, 9.308, 22.806], [3.424, 2.48, 15.43], [6.88, 5.171, 23.092], [10.383, 6.538, 24.564], [10.378, 1.289, 24.576], [8.155, 9.037, 19.019], [1.629, 9.303, 22.807], [0.006, 5.514, 20.876], [3.343, 5.43, 21.021], [1.63, 7.83, 24.196], [3.444, 0.516, 20.917], [6.055, 1.476, 16.777], [8.631, 4.058, 22.81], [6.838, 3.085, 17.722], [5.096, 10.422, 15.979], [2.288, 0.908, 15.793], [10.098, 9.843, 18.766], [5.138, 1.332, 22.615], [8.63, 6.585, 22.61], [3.377, 8.978, 24.626], [6.969, 0.072, 20.942], [7.279, 5.942, 18.12], [5.434, 8.018, 17.553], [6.708, 4.111, 19.384], [1.63, 2.584, 24.201], [5.248, 1.402, 20.514], [5.13, 7.832, 24.199], [5.646, 6.024, 15.966], [5.483, 2.726, 15.351], [10.382, 5.169, 23.093], [3.381, 6.536, 24.568], [1.635, 6.58, 22.61], [10.379, 8.98, 24.623], [3.38, 10.417, 23.098], [8.778, 1.877, 20.587], [6.88, 6.539, 24.567], [6.881, 8.981, 24.625], [8.631, 1.337, 22.615], [3.383, 3.905, 18.455], [1.632, 4.05, 22.806], [9.055, 1.047, 18.869], [3.382, 3.73, 24.623], [3.381, 5.168, 23.093], [8.63, 7.835, 24.194], [5.132, 2.585, 24.197], [3.383, 1.288, 24.567], [0.239, 4.073, 19.376], [1.626, 1.33, 22.618], [5.755, 0.136, 18.84], [1.942, 2.801, 19.256], [6.881, 10.423, 23.1], [0.784, 4.585, 15.874], [7.377, 4.519, 13.135], [6.893, 2.6, 20.792], [8.631, 2.584, 24.201], [1.803, 5.394, 18.886], [8.7, 3.919, 19.686], [6.885, 1.29, 24.575], [6.207, 8.188, 20.283], [0.095, 2.662, 20.855], [1.676, 6.765, 20.374], [9.577, 7.068, 14.237], [8.549, 6.888, 20.166], [10.057, 9.784, 16.75], [3.136, 8.61, 15.482], [0.559, 3.724, 12.486], [0.636, 1.246, 12.691], [9.733, 4.678, 14.642], [3.273, 6.264, 14.783], [0.178, 7.959, 19.611], [2.903, 4.261, 16.538], [10.335, 0.095, 20.948], [5.812, 8.469, 15.016], [3.391, 9.799, 17.423], [7.516, 4.317, 15.765], [4.888, 5.568, 18.641], [4.781, 3.169, 19.752], [1.951, 3.672, 14.359], [2.041, 10.056, 14.0], [4.055, 2.101, 17.465]]}, "structure_after_r2SCAN": {"cell_angstrom": [10.5, 10.5, 30.0], "elements": "O O O O O O Si Si O Si Si O Si Si O O O Si O O O O O Si O Si O O O O O O Si O O Si Si Si O Si O O O O Si O O O Si O O Si Si Si O Si O O O Si O Si O O O Si O O O Si O O O Hf O Hf O O Hf O O O O O Hf Hf O O O O O O Hf O Hf O O O O Hf O O O O O O Hf Hf Hf Hf O O Hf O O O Hf Hf O O O Hf O O O Hf Hf Hf O Hf O O O Hf Hf O O Hf O O O O O Hf Pr Pr O O Pr O O Sr O O O Pr Pr Sr O O O Pr O", "tags": "0100101101011100000011111000011001011101100101010000111000100011111111112112211222121222121121121111222111121211222221222121222221211211121121111111111111111111111", "positions_angstrom": [[6.141, 8.973, 7.669], [1.722, 3.56, 10.619], [9.391, 1.949, 9.429], [10.166, 5.298, 6.623], [0.969, 7.76, 10.212], [6.963, 2.756, 8.782], [8.35, 3.191, 9.486], [5.777, 6.798, 17.459], [1.742, 6.793, 5.851], [3.742, 7.749, 11.797], [8.683, 5.002, 7.229], [8.875, 0.36, 11.529], [7.564, 3.076, 12.511], [6.686, 9.911, 19.566], [5.403, 3.307, 6.824], [3.148, 7.397, 8.028], [1.824, 9.548, 8.352], [3.17, 6.574, 6.623], [3.683, 3.306, 8.802], [4.172, 9.455, 9.418], [9.516, 10.474, 14.164], [7.754, 0.936, 15.963], [10.402, 6.13, 12.092], [4.782, 1.81, 12.316], [7.079, 6.308, 10.675], [0.199, 6.823, 6.373], [8.494, 9.266, 6.945], [4.538, 7.1, 5.895], [6.724, 8.22, 5.374], [3.026, 9.267, 11.612], [2.794, 1.138, 10.151], [7.877, 6.436, 7.008], [0.592, 8.653, 8.939], [4.218, 2.94, 11.319], [10.077, 9.801, 9.422], [9.036, 0.403, 9.909], [0.926, 7.318, 11.763], [8.78, 10.236, 15.655], [7.638, 0.006, 9.183], [6.785, 5.901, 12.293], [10.141, 4.398, 17.37], [3.407, 5.007, 6.875], [8.854, 4.558, 8.803], [8.854, 2.377, 13.218], [5.357, 8.448, 6.312], [6.318, 2.126, 12.704], [4.016, 9.436, 6.654], [4.966, 0.429, 11.459], [8.147, 7.855, 6.163], [7.968, 3.675, 6.544], [6.979, 1.038, 6.836], [7.304, 10.127, 7.657], [3.704, 10.393, 10.614], [5.502, 5.993, 10.244], [7.236, 7.023, 13.329], [4.506, 4.257, 7.79], [0.11, 7.644, 7.775], [5.345, 5.358, 8.704], [4.598, 7.845, 13.121], [3.329, 9.028, 8.103], [9.567, 7.525, 5.395], [6.842, 2.643, 7.172], [8.081, 3.453, 11.036], [8.068, 8.795, 15.404], [2.456, 6.777, 12.119], [9.62, 0.934, 12.869], [4.474, 7.237, 10.435], [0.925, 6.68, 15.446], [5.292, 5.315, 11.781], [3.03, 2.788, 10.2], [0.589, 8.498, 12.828], [3.75, 1.542, 13.524], [10.286, 4.166, 24.524], [1.466, 1.57, 20.357], [3.223, 8.244, 19.794], [10.284, 10.857, 22.998], [5.035, 9.738, 22.711], [6.541, 5.898, 20.813], [4.749, 7.092, 20.413], [5.034, 7.016, 22.512], [5.035, 4.487, 22.702], [6.783, 4.167, 24.521], [1.445, 0.354, 18.764], [8.534, 9.742, 22.705], [3.346, 2.642, 15.364], [6.784, 5.605, 22.992], [10.287, 6.973, 24.463], [10.282, 1.723, 24.475], [8.084, 9.391, 18.961], [1.534, 9.737, 22.706], [-0.086, 5.908, 20.764], [3.253, 5.855, 20.934], [1.534, 8.264, 24.095], [3.35, 0.908, 20.832], [6.01, 1.747, 16.682], [8.535, 4.492, 22.709], [6.727, 3.395, 17.65], [5.033, 10.712, 15.905], [2.228, 1.072, 15.74], [10.039, 10.199, 18.7], [5.042, 1.766, 22.514], [8.534, 7.019, 22.509], [3.282, 9.413, 24.526], [6.888, 0.457, 20.846], [7.227, 6.296, 18.07], [5.382, 8.346, 17.504], [6.609, 4.45, 19.306], [1.534, 3.018, 24.1], [5.151, 1.765, 20.411], [5.034, 8.266, 24.098], [5.607, 6.343, 15.911], [5.409, 2.981, 15.258], [10.287, 5.603, 22.992], [3.285, 6.97, 24.467], [1.539, 7.014, 22.509], [10.283, 9.414, 24.522], [3.284, 10.851, 22.997], [8.697, 2.26, 20.477], [6.784, 6.973, 24.466], [6.785, 9.415, 24.524], [8.536, 1.771, 22.514], [3.297, 4.22, 18.345], [1.536, 4.484, 22.705], [8.989, 1.415, 18.766], [3.286, 4.164, 24.522], [3.286, 5.603, 22.992], [8.534, 8.269, 24.094], [5.036, 3.019, 24.096], [3.287, 1.722, 24.467], [0.148, 4.446, 19.282], [1.531, 1.764, 22.517], [5.657, 0.445, 18.756], [1.831, 3.149, 19.111], [6.785, 10.857, 22.999], [0.7, 4.809, 15.777], [7.334, 4.55, 13.111], [6.792, 2.956, 20.69], [8.535, 3.019, 24.101], [1.744, 5.741, 18.793], [8.606, 4.284, 19.607], [6.789, 1.724, 24.474], [6.15, 8.552, 20.251], [0.016, 3.045, 20.756], [1.589, 7.14, 20.257], [9.537, 7.278, 14.134], [8.447, 7.248, 20.062], [9.982, 10.023, 16.711], [3.171, 8.768, 15.437], [0.479, 3.827, 12.475], [0.638, 1.336, 12.646], [9.661, 4.882, 14.547], [3.27, 6.426, 14.742], [0.09, 8.324, 19.524], [2.818, 4.495, 16.428], [10.248, 0.493, 20.853], [5.745, 8.705, 14.998], [3.356, 10.04, 17.384], [7.469, 4.616, 15.715], [4.819, 5.898, 18.542], [4.664, 3.531, 19.681], [1.864, 3.8, 14.286], [2.074, 10.193, 13.929], [3.986, 2.36, 17.39]]}, "notes_on_the_results": {"known_limit": "Where our DFT code holds a lanthanide's 4f shell in the core, it uses pslibrary's PAW files with an added f projector. That projector was set by agreement with VASP, so a repeat in VASP isn't wholly independent. "}, "run_times": ["melt and quench of 2 cells with the learned potential PET-MAD, 64 runs (163 atoms): 2,326 to 5,967 s each on 4 vCPUs (AMD EPYC, Intel Xeon).", "r²SCAN relaxation in our DFT code, 128 runs (163 atoms): 181 to 1,067 s each on 16 vCPUs (AMD EPYC, Intel Xeon).", "HSE06 single point in our DFT code, 4 runs (163 atoms): 485 to 1,467 s each on 16 vCPUs (AMD EPYC, Intel Xeon)."]}